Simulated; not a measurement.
{"material": "amorphous SiO₂/largely crystalline HfO₂ with an oxide layer of 75% Ti and 25% Eu", "family": "dipole layers between amorphous silica and largely crystalline hafnia", "design": {"dopant": "Eu", "codopant": "Ti", "share": 75}, "added_cations_1e14_per_cm2": {"Eu": 1.81, "Ti": 5.44}, "method": "Learned potentials made this structure. NEP89 quenched the two films, and PET-MAD relaxed them, and then, with every mass set to 25 u, melted the middle of the stack at 5000 K, held it at 3200 K for 4.5 ps, cooled it to 1400 K in 9 ps and then to 100 K, and relaxed it. r²SCAN in VASP at 420 eV (PAW, Γ point, dipole correction) then relaxed it for up to 12 steps, towards 0.12 eV/Å. Atoms tagged 0 stayed where the potentials put them, and those tagged 2 moved as one body. A threshold shift is the vacuum step of a blank, which is the same stack with a layer of HfO₂, less this stack's. The learned potential is poor for open 4f shells, so it melted Y in place of Eu, and only the DFT relaxation tells the two apart. There Eu is trivalent, with its 4f electrons held in the core, so their levels are left out of the gap. Our DFT code has no PAW file of Eu, Gd or Yb with 4f in the core, so VASP calculated these cells. The undoped ones are our DFT code's.", "check_against_measurements": "This method missed its check: for six elements, differences between mean shifts were 0.32 V off, where 0.25 was allowed and predicting no change gives 0.44. That supports a large change's direction, and not its size. The other quantities are unchecked. No measured shift was compared for Eu. Measured with Ti alone, in other stacks: about +0.25 V for 1 nm of its oxide (Maeng et al., Applied Physics Letters 96, 082905, 2010).", "limits": "There is no silicon channel, gate metal or fixed charge, and the layer was put at the interface by hand. The potentials have no explicit long-range electrostatics. PET-MAD's energies favour large dipoles more than r²SCAN's do, so it probably exaggerates differences between layers. The slab's free faces can set its gap. The melt's height is fixed by an assumed volume for each oxide, which the added thickness mostly repeats.", "note": "This is one small glass. Its step scatters from glass to glass by 0.6 to 1.2 V, depending on the layer, so only the mean of many is a prediction. A state's shares are of its weight inside VASP's PAW spheres, and another division would give other shares.", "zero_of_the_shifts": "The blank only adds HfO₂ to HfO₂, which should shift nothing, yet its vacuum step lies 0.26 ± 0.05 V from that of the stack with no layer, for an unknown cause. So the zero of these shifts is unsure by about that much, and those from the blank were mostly more negative than the measured ones. This layer's mean shift is negative from the blank and positive from the stack with no layer, so the calculation doesn't show which way it moves a threshold.", "threshold_shift_of_all_cells_V": {"mean": -0.197, "standard_error": 0.057, "cells": 125, "mean_from_the_stack_with_no_layer": 0.061}, "left_out_of_the_mean_because": "the gap was under 0.2 eV", "r2SCAN": {"vacuum_step_hafnia_less_silica_eV": -3.339, "slab_gap_eV": 0.012, "highest_filled_state_shares": {"Si": 0.01, "O": 0.99, "Hf": 0.0, "Eu": 0.0, "Ti": 0.0}, "lowest_empty_state_shares": {"Si": 0.0, "O": 0.11, "Hf": 0.04, "Eu": 0.0, "Ti": 0.84}, "threshold_shift_V": 1.427, "largest_force_left_eV_per_angstrom": 0.417, "dopants": {"Eu": {"effective_coordination_number": 6.35, "oxygen_bond_angstrom": 2.306, "share_of_its_oxygens_on_Si": 0.36, "share_of_its_oxygens_on_Hf": 0.71}, "Ti": {"effective_coordination_number": 4.54, "oxygen_bond_angstrom": 1.881, "share_of_its_oxygens_on_Si": 0.39, "share_of_its_oxygens_on_Hf": 0.48}}, "Si_O_Si_bridges": 39, "oxygens_on_one_Si": 18, "O_O_bonds": 0}, "structure_from_the_learned_potentials": {"cell_angstrom": [10.5, 10.5, 29.0], "elements": "Si Si O O O O Si Si O Si Si Si O O Si O O O O O Si Si Si O Si Si O O Si Si O Si O O O O O Si Si O O O O O O O O O O O Si O Si O O O Si O O O Si O O O O O O O O Si Si O O O O O O O O Hf Hf O Hf Hf O O Hf O O Hf Hf O O O Hf O O O O O O O Hf O O Hf Hf Hf Hf O O Hf Hf O O O Hf Hf O O O O O O Hf O O Hf Hf O O O O Hf O O Hf O O O Hf O Hf O O O Eu O O Ti O Ti O Ti Eu O O Ti Ti O O O O O Ti O O", "tags": "01010001011101111101010101100000111011110001101110110101101000011001101012222211222222211221121212121111111222211221222111212212121221111122111111111111111111111111111", "positions_angstrom": [[0.085, 1.847, 6.292], [0.914, 7.895, 9.21], [5.733, 1.923, 8.954], [4.214, 4.802, 11.668], [9.48, 2.924, 5.66], [9.494, 8.159, 6.232], [8.336, 3.964, 6.287], [9.464, 6.769, 12.705], [6.788, 7.422, 6.002], [2.998, 3.859, 11.15], [6.774, 2.288, 10.178], [7.05, 3.328, 16.724], [6.843, 3.628, 5.713], [5.306, 8.206, 12.413], [5.252, 9.019, 11.017], [0.167, 4.308, 14.429], [6.824, 9.48, 10.882], [1.553, 0.68, 10.692], [8.656, 5.58, 6.183], [0.339, 7.25, 13.48], [0.212, 9.227, 6.583], [5.767, 4.527, 11.998], [4.4, 2.756, 8.559], [3.058, 2.053, 16.233], [8.275, 7.118, 6.664], [0.151, 5.13, 10.444], [4.317, 5.631, 16.469], [4.267, 8.167, 5.22], [3.259, 9.254, 5.97], [3.869, 7.798, 8.339], [1.657, 8.867, 5.859], [5.261, 3.991, 5.974], [8.468, 9.99, 13.188], [8.739, 6.38, 14.146], [3.1, 4.532, 14.348], [4.216, 2.88, 5.349], [9.147, 8.842, 15.802], [8.244, 9.399, 11.679], [5.593, 7.137, 13.565], [3.477, 3.277, 9.741], [1.594, 2.156, 5.742], [10.28, 0.24, 6.096], [2.362, 7.375, 8.767], [4.731, 8.164, 9.722], [4.16, 10.238, 11.351], [8.092, 7.309, 8.284], [6.532, 3.864, 10.708], [3.023, 2.538, 12.169], [6.517, 1.446, 11.569], [3.715, 9.208, 7.541], [6.875, 1.983, 13.055], [9.748, 5.485, 11.765], [5.203, 6.975, 5.899], [6.276, 5.846, 12.776], [8.313, 3.641, 7.868], [0.994, 8.586, 10.675], [0.492, 10.041, 11.157], [0.012, 2.103, 7.893], [0.168, 6.448, 9.472], [4.516, 6.73, 7.339], [3.172, 1.799, 6.02], [5.078, 5.465, 5.274], [3.427, 1.845, 7.63], [1.643, 4.703, 11.009], [6.389, 1.136, 14.36], [3.462, 0.288, 5.463], [4.916, 3.97, 7.586], [7.975, 7.422, 17.842], [8.267, 1.909, 9.683], [9.313, 2.744, 8.761], [3.363, 5.864, 15.178], [0.502, 9.185, 8.201], [0.27, 9.466, 19.802], [4.273, 4.237, 21.967], [1.796, 2.482, 23.725], [4.606, 5.987, 23.779], [9.855, 2.479, 23.779], [1.797, 5.984, 23.725], [1.224, 9.898, 15.651], [10.113, 10.105, 14.418], [3.163, 9.484, 22.252], [7.045, 9.485, 23.723], [5.75, 7.733, 23.353], [0.499, 4.229, 23.354], [4.273, 0.735, 21.968], [1.745, 7.734, 21.766], [0.498, 7.73, 23.353], [2.8, 6.009, 20.12], [8.116, 2.601, 20.048], [0.501, 0.73, 23.354], [8.414, 9.482, 22.252], [10.064, 3.806, 9.758], [10.32, 4.298, 18.165], [9.525, 0.731, 21.967], [3.788, 2.412, 18.179], [6.996, 7.73, 21.766], [10.096, 0.731, 18.152], [1.796, 9.482, 23.725], [8.639, 7.822, 11.826], [7.047, 5.985, 23.726], [5.122, 0.772, 18.109], [2.823, 9.495, 20.14], [6.704, 4.35, 19.758], [8.16, 6.0, 19.986], [7.369, 9.981, 17.452], [1.402, 7.756, 19.699], [1.451, 4.286, 19.674], [3.162, 5.986, 22.252], [5.748, 0.733, 23.354], [4.605, 9.483, 23.778], [7.043, 2.482, 23.724], [6.147, 0.503, 16.326], [9.265, 9.332, 18.179], [9.856, 5.98, 23.776], [1.745, 4.233, 21.769], [5.868, 3.33, 13.164], [8.412, 2.48, 22.253], [8.413, 5.981, 22.251], [4.603, 2.486, 23.78], [7.475, 4.42, 17.861], [2.579, 0.482, 18.052], [8.386, 2.564, 12.983], [9.523, 4.229, 21.968], [2.858, 2.337, 20.012], [3.163, 2.485, 22.252], [6.995, 0.732, 21.767], [0.365, 2.482, 19.885], [5.748, 4.234, 23.355], [9.388, 2.568, 18.499], [6.993, 4.234, 21.769], [10.455, 7.671, 18.17], [1.746, 0.735, 21.767], [9.524, 7.732, 21.964], [6.698, 7.742, 19.527], [0.861, 10.187, 12.777], [5.261, 7.787, 18.063], [4.092, 9.422, 18.481], [2.872, 4.265, 18.234], [4.274, 7.735, 21.965], [9.855, 9.48, 23.778], [1.354, 0.654, 19.669], [5.519, 5.934, 19.682], [3.962, 6.178, 18.322], [5.531, 9.409, 19.923], [7.667, 1.934, 17.361], [9.524, 6.088, 16.42], [4.022, 2.739, 14.382], [4.14, 6.903, 14.213], [5.538, 2.826, 16.391], [9.47, 6.094, 18.406], [7.95, 3.699, 15.448], [2.775, 0.652, 12.094], [9.877, 1.473, 15.04], [8.143, 7.331, 15.742], [6.726, 0.727, 19.56], [9.422, 10.159, 10.822], [6.581, 7.621, 14.798], [0.26, 6.036, 14.967], [2.763, 0.253, 15.811], [1.89, 6.409, 15.667], [4.395, 9.887, 16.233], [3.132, 0.657, 13.994], [5.441, 2.95, 19.298], [2.74, 7.802, 18.182], [9.335, 3.074, 14.441], [0.293, 5.988, 19.857], [8.156, 9.342, 19.915]]}, "structure_after_r2SCAN": {"cell_angstrom": [10.5, 10.5, 29.0], "elements": "Si Si O O O O Si Si O Si Si Si O O Si O O O O O Si Si Si O Si Si O O Si Si O Si O O O O O Si Si O O O O O O O O O O O Si O Si O O O Si O O O Si O O O O O O O O Si Si O O O O O O O O Hf Hf O Hf Hf O O Hf O O Hf Hf O O O Hf O O O O O O O Hf O O Hf Hf Hf Hf O O Hf Hf O O O Hf Hf O O O O O O Hf O O Hf Hf O O O O Hf O O Hf O O O Hf O Hf O O O Eu O O Ti O Ti O Ti Eu O O Ti Ti O O O O O Ti O O", "tags": "01010001011101111101010101100000111011110001101110110101101000011001101012222211222222211221121212121111111222211221222111212212121221111122111111111111111111111111111", "positions_angstrom": [[0.085, 1.847, 6.292], [0.892, 7.866, 9.17], [5.733, 1.923, 8.954], [4.192, 4.729, 11.648], [9.48, 2.924, 5.66], [9.494, 8.159, 6.232], [8.336, 3.964, 6.287], [9.31, 6.705, 12.611], [6.788, 7.422, 6.002], [2.946, 3.863, 11.095], [6.774, 2.308, 10.138], [6.894, 3.101, 16.39], [6.843, 3.628, 5.713], [5.15, 8.312, 12.427], [5.146, 9.033, 10.98], [0.101, 4.194, 14.248], [6.705, 9.484, 10.854], [1.386, 0.628, 10.566], [8.656, 5.58, 6.183], [0.106, 7.294, 13.478], [0.212, 9.227, 6.583], [5.756, 4.529, 11.945], [4.4, 2.756, 8.559], [2.821, 1.952, 15.983], [8.275, 7.118, 6.664], [0.146, 5.12, 10.392], [4.204, 5.363, 16.103], [4.267, 8.167, 5.22], [3.259, 9.254, 5.97], [3.869, 7.798, 8.339], [1.657, 8.867, 5.859], [5.261, 3.991, 5.974], [8.341, 9.876, 13.159], [8.525, 6.169, 13.958], [2.814, 4.508, 13.98], [4.216, 2.88, 5.349], [9.077, 8.653, 15.68], [8.115, 9.336, 11.624], [5.407, 7.152, 13.48], [3.436, 3.298, 9.694], [1.594, 2.156, 5.742], [10.28, 0.24, 6.096], [2.362, 7.375, 8.767], [4.677, 8.107, 9.744], [4.056, 10.266, 11.2], [8.092, 7.309, 8.284], [6.558, 3.88, 10.686], [2.895, 2.496, 12.037], [6.373, 1.442, 11.478], [3.715, 9.208, 7.541], [6.807, 1.947, 12.94], [9.726, 5.459, 11.694], [5.203, 6.975, 5.899], [6.138, 5.897, 12.699], [8.313, 3.641, 7.868], [0.876, 8.522, 10.669], [0.342, 9.989, 11.074], [0.012, 2.103, 7.893], [0.18, 6.402, 9.405], [4.516, 6.73, 7.339], [3.172, 1.799, 6.02], [5.078, 5.465, 5.274], [3.427, 1.845, 7.63], [1.625, 4.746, 11.019], [6.245, 1.042, 14.17], [3.462, 0.288, 5.463], [4.916, 3.97, 7.586], [7.83, 7.187, 17.566], [8.278, 1.922, 9.711], [9.313, 2.744, 8.761], [3.174, 5.741, 14.901], [0.502, 9.185, 8.201], [0.122, 9.222, 19.396], [4.104, 4.027, 21.506], [1.628, 2.272, 23.264], [4.437, 5.777, 23.318], [9.687, 2.27, 23.318], [1.628, 5.774, 23.264], [1.11, 9.684, 15.49], [9.997, 9.964, 14.319], [2.994, 9.274, 21.791], [6.877, 9.275, 23.262], [5.582, 7.523, 22.892], [0.33, 4.019, 22.893], [4.104, 0.525, 21.507], [1.576, 7.524, 21.305], [0.329, 7.52, 22.892], [2.638, 5.811, 19.69], [8.017, 2.437, 19.63], [0.333, 0.52, 22.893], [8.245, 9.273, 21.79], [10.099, 3.758, 9.768], [10.215, 4.07, 17.774], [9.357, 0.521, 21.506], [3.656, 2.225, 17.835], [6.827, 7.52, 21.305], [9.881, 0.488, 17.821], [1.628, 9.272, 23.264], [8.488, 7.76, 11.754], [6.878, 5.775, 23.265], [4.936, 0.568, 17.695], [2.641, 9.286, 19.724], [6.553, 4.142, 19.344], [8.0, 5.758, 19.625], [7.181, 9.695, 17.143], [1.235, 7.509, 19.271], [1.288, 4.052, 19.233], [2.993, 5.776, 21.791], [5.579, 0.523, 22.893], [4.436, 9.273, 23.317], [6.874, 2.272, 23.262], [5.99, 0.178, 15.987], [9.138, 9.063, 17.832], [9.687, 5.771, 23.315], [1.577, 4.023, 21.308], [5.896, 3.345, 13.124], [8.244, 2.27, 21.792], [8.244, 5.771, 21.79], [4.434, 2.276, 23.319], [7.448, 4.153, 17.533], [2.431, 0.297, 17.703], [8.37, 2.363, 12.815], [9.354, 4.019, 21.507], [2.686, 2.156, 19.622], [2.994, 2.275, 21.79], [6.826, 0.522, 21.306], [0.214, 2.263, 19.424], [5.579, 4.024, 22.894], [9.239, 2.362, 18.052], [6.824, 4.024, 21.308], [10.299, 7.409, 17.82], [1.577, 0.525, 21.306], [9.355, 7.522, 21.503], [6.508, 7.545, 19.127], [0.682, 10.19, 12.69], [5.087, 7.578, 17.662], [3.915, 9.196, 18.093], [2.756, 4.07, 17.861], [4.105, 7.525, 21.504], [9.687, 9.27, 23.317], [1.149, 0.424, 19.253], [5.372, 5.714, 19.23], [3.802, 5.973, 17.924], [5.344, 9.189, 19.512], [7.465, 1.674, 16.995], [9.344, 5.831, 16.182], [3.877, 2.719, 14.193], [3.923, 6.888, 14.055], [5.34, 2.74, 16.149], [9.293, 5.82, 18.097], [7.834, 3.498, 15.156], [2.644, 0.638, 11.91], [9.811, 1.344, 14.991], [7.994, 7.146, 15.528], [6.624, 0.531, 19.101], [9.275, 10.107, 10.777], [6.384, 7.603, 14.722], [0.144, 5.922, 14.831], [2.613, 0.119, 15.555], [1.767, 6.231, 15.592], [4.21, 9.659, 15.891], [2.994, 0.575, 13.788], [5.307, 2.731, 18.951], [2.587, 7.596, 17.792], [9.319, 2.924, 14.249], [0.139, 5.737, 19.494], [7.999, 9.085, 19.557]]}, "run_times": ["melt and quench of 2 cells with the learned potential PET-MAD, 64 runs (167 atoms): 2,162 to 5,588 s each on 4 vCPUs (AMD EPYC, Intel Xeon).", "r²SCAN relaxation in VASP, 128 runs (167 atoms): 905 to 18,581 s each on 16 vCPUs (AMD EPYC, Intel Xeon).", "HSE06 single point in VASP, 4 runs (167 atoms): 1,545 to 2,309 s each on 16 vCPUs (AMD EPYC)."]}